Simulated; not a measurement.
{"material": "amorphous Y₀.₈Sc₀.₂O₀.₉₁N₀.₃₉ on 4H-SiC", "family": "amorphous insulators on GaN and silicon carbide", "design": {"channel": "4H-SiC", "host": "Y", "guest": "Sc", "share": 0.2, "nitrogen": 0.3}, "what": "one cell of amorphous Y₀.₈Sc₀.₂O₀.₉₁N₀.₃₉", "formula": "Sc9Y36N17O42", "method": "Quenched from the melt with the learned potential PET-MAD, which also gave the vibrations, and relaxed with its cell in r²SCAN (our DFT code). The gap with vibrations is from one snapshot, so its difference from the gap at rest is noisy. A gap is at Γ. It passes over one filled level for every 20 anions, and up to as many empty ones that are spread over fewer than ten atoms. The optical permittivity is from r²SCAN in VASP.", "check_against_measurements": {"summary": "Barriers for holes were compared with 18 photoemission values from three groups, mostly of simple oxides on GaN. A change of insulator within one group's values was 0.63 eV off, against 1.03 eV for predicting no change, but among the metal oxides alone it was hardly better than predicting no change. Barriers for electrons failed the same check (1.6 eV off, no better than no change), and oxynitrides, the interface's own dipole and the other properties are unchecked.", "properties": {"barrier for holes": {"bar": "missed, with an error in a change of 0.63 eV, where 0.5 was allowed and predicting no change gives 1.03", "least_change_taken_as_resolved": "0.65 eV"}}, "failed": {"barrier for electrons": "an error in a change of 1.63 eV, against a bar of 0.50 and 1.60 for predicting no change"}}, "known_limit": "Against 12 measured cases on GaN and SiC, ten of this method's conduction edges were within about 0.8 eV, as often high as low. MgO's was about 3 eV too low, and that of an oxide of Al and Ti 1.5 eV too high. So a change in the barrier for electrons between insulators was no better than predicting none.", "caveats": ["By our own rule, a cell is partly crystallised if its cations' strongest Bragg peak is over half a perfect crystal's. Glassy ones have 0.15 to 0.4 of it, and some lie between.", "The hybrid's gaps of these glasses can miss those of real films by about 2 eV either way. Silica's is 9.9 eV against a measured 8.9 (Afanas'ev and Stesmans, 2000), and MgO's barriers on GaN are 2.3 eV for holes and 0.1 for electrons, against a measured 1.2 and 2.8 (Supardan and colleagues, 2019)."], "quench_ps": 13.8, "partly_crystallised": false, "density_g_cm3": 4.826, "optical_permittivity_zz": 4.786, "gap_ev": {"r2scan": 2.75, "hse06": 3.475, "dielectric_dependent_pbe0": 3.893, "dielectric_dependent_pbe0_with_vibrations": 3.659}, "cations": {"Sc": {"anions_around": 5.556, "median_bond_angstrom": 2.155}, "Y": {"anions_around": 5.972, "median_bond_angstrom": 2.312}}, "largest_force_left_ev_angstrom": 0.031, "structure_from_learned_potential": {"lattice_angstrom": [[11.609, 0.0, 0.0], [0.0, 11.609, 0.0], [0.0, 0.0, 11.609]], "sites_fractional": [["O", 0.4815, 0.3338, 0.8782], ["Y", 0.0093, 0.4869, 0.2771], ["Y", 0.9843, 0.9393, 0.3361], ["Y", 0.0819, 0.7744, 0.8001], ["Y", 0.0992, 0.0492, 0.9107], ["O", 0.161, 0.9091, 0.268], ["Y", 0.5609, 0.9067, 0.622], ["Y", 0.5596, 0.1614, 0.7706], ["Sc", 0.2541, 0.9799, 0.1351], ["Y", 0.8022, 0.0126, 0.8341], ["O", 0.6083, 0.8584, 0.1935], ["N", 0.3378, 0.0956, 0.2532], ["Y", 0.7495, 0.05, 0.4741], ["Y", 0.1635, 0.5071, 0.011], ["O", 0.177, 0.38, 0.3397], ["O", 0.9381, 0.3839, 0.6688], ["O", 0.5819, 0.1526, 0.406], ["O", 0.0567, 0.6303, 0.9199], ["Y", 0.1864, 0.2453, 0.1984], ["O", 0.5203, 0.1298, 0.9545], ["Y", 0.4978, 0.6982, 0.1212], ["Sc", 0.2972, 0.1193, 0.6864], ["O", 0.6549, 0.3065, 0.6647], ["O", 0.0821, 0.6237, 0.1627], ["N", 0.2587, 0.2208, 0.8224], ["Y", 0.483, 0.2305, 0.2313], ["O", 0.3116, 0.4989, 0.8891], ["Y", 0.5424, 0.3035, 0.5142], ["O", 0.0264, 0.3486, 0.1495], ["Y", 0.9169, 0.5387, 0.8186], ["N", 0.6072, 0.3601, 0.1246], ["O", 0.4863, 0.5014, 0.6993], ["Y", 0.4172, 0.6365, 0.8132], ["N", 0.1116, 0.8707, 0.9793], ["Y", 0.0284, 0.017, 0.6196], ["N", 0.9907, 0.6548, 0.6712], ["N", 0.6413, 0.8913, 0.4466], ["Y", 0.0668, 0.2826, 0.4765], ["O", 0.0379, 0.3971, 0.9087], ["Y", 0.2309, 0.7289, 0.2391], ["N", 0.8817, 0.8309, 0.2166], ["Y", 0.0939, 0.3063, 0.7629], ["Y", 0.8248, 0.2319, 0.6875], ["O", 0.432, 0.0098, 0.7334], ["Y", 0.9766, 0.7519, 0.0612], ["O", 0.6822, 0.7794, 0.7175], ["Sc", 0.6523, 0.45, 0.3006], ["O", 0.376, 0.8482, 0.1727], ["O", 0.0714, 0.1515, 0.334], ["Sc", 0.3566, 0.3734, 0.7564], ["O", 0.1728, 0.1549, 0.5659], ["N", 0.5732, 0.5808, 0.9511], ["Y", 0.5097, 0.9684, 0.325], ["N", 0.6418, 0.6067, 0.2235], ["O", 0.7274, 0.2105, 0.865], ["O", 0.1832, 0.9835, 0.7482], ["O", 0.4622, 0.7397, 0.6332], ["N", 0.8327, 0.163, 0.072], ["N", 0.2514, 0.648, 0.421], ["Y", 0.3269, 0.8941, 0.8414], ["N", 0.6976, 0.0526, 0.6728], ["N", 0.9628, 0.1597, 0.8159], ["O", 0.7457, 0.5453, 0.702], ["O", 0.173, 0.1267, 0.0586], ["O", 0.4208, 0.2421, 0.6455], ["Y", 0.7227, 0.5266, 0.0624], ["Y", 0.2352, 0.0403, 0.4059], ["Y", 0.6067, 0.6197, 0.5919], ["Y", 0.889, 0.2337, 0.2393], ["N", 0.7039, 0.9118, 0.9619], ["O", 0.341, 0.007, 0.983], ["Sc", 0.4498, 0.4375, 0.0322], ["Y", 0.6379, 0.4317, 0.8116], ["O", 0.7998, 0.4181, 0.9231], ["Sc", 0.3475, 0.191, 0.9738], ["O", 0.6009, 0.0887, 0.1627], ["Sc", 0.8996, 0.2727, 0.9514], ["O", 0.9407, 0.9026, 0.7513], ["O", 0.6429, 0.4669, 0.4802], ["O", 0.8214, 0.668, 0.9562], ["Sc", 0.6765, 0.7515, 0.8922], ["Y", 0.7267, 0.7561, 0.319], ["O", 0.4759, 0.3782, 0.352], ["Y", 0.1321, 0.5653, 0.5715], ["N", 0.3445, 0.5822, 0.1497], ["Y", 0.5234, 0.9581, 0.0336], ["O", 0.4747, 0.7965, 0.921], ["O", 0.2581, 0.7376, 0.7398], ["O", 0.1393, 0.9099, 0.5082], ["O", 0.9187, 0.1672, 0.5377], ["Y", 0.8504, 0.7792, 0.6182], ["O", 0.7756, 0.6637, 0.4855], ["O", 0.8395, 0.0637, 0.3051], ["O", 0.9003, 0.9226, 0.5044], ["Y", 0.3296, 0.4873, 0.3183], ["Y", 0.7691, 0.979, 0.1444], ["Sc", 0.6601, 0.2121, 0.0339], ["N", 0.8323, 0.4088, 0.3166], ["N", 0.3424, 0.3175, 0.1052], ["O", 0.2082, 0.4143, 0.6525], ["Y", 0.8352, 0.4872, 0.5248], ["O", 0.0151, 0.4759, 0.465], ["O", 0.3872, 0.9432, 0.4774], ["Y", 0.2952, 0.7929, 0.5447]]}, "structure_after_r2scan": {"lattice_angstrom": [[11.534, 0.156, -0.169], [0.156, 11.71, -0.175], [-0.169, -0.175, 11.511]], "sites_fractional": [["O", 0.4869, 0.3357, 0.874], ["Y", 0.0041, 0.4815, 0.2746], ["Y", 0.9815, 0.9281, 0.342], ["Y", 0.087, 0.7721, 0.8089], ["Y", 0.104, 0.0401, 0.8985], ["O", 0.1553, 0.9122, 0.261], ["Y", 0.5708, 0.9072, 0.6203], ["Y", 0.5603, 0.1629, 0.768], ["Sc", 0.2407, 0.9678, 0.1188], ["Y", 0.8078, 0.0242, 0.85], ["O", 0.6043, 0.8577, 0.19], ["N", 0.3335, 0.099, 0.2479], ["Y", 0.747, 0.055, 0.4767], ["Y", 0.1779, 0.5131, 0.0147], ["O", 0.1692, 0.3852, 0.3299], ["O", 0.9444, 0.3775, 0.6581], ["O", 0.5797, 0.1601, 0.4069], ["O", 0.0613, 0.635, 0.9256], ["Y", 0.1817, 0.2425, 0.1946], ["O", 0.5137, 0.1302, 0.9547], ["Y", 0.4953, 0.6974, 0.1192], ["Sc", 0.3008, 0.1197, 0.6767], ["O", 0.6554, 0.3024, 0.6634], ["O", 0.0803, 0.6177, 0.1673], ["N", 0.2656, 0.2208, 0.8155], ["Y", 0.4812, 0.2292, 0.232], ["O", 0.3126, 0.4981, 0.8828], ["Y", 0.5386, 0.3139, 0.5155], ["O", 0.0058, 0.3336, 0.1412], ["Y", 0.9188, 0.5408, 0.8265], ["N", 0.6079, 0.3587, 0.1245], ["O", 0.4857, 0.4993, 0.6954], ["Y", 0.4179, 0.6297, 0.8158], ["N", 0.1069, 0.8757, 0.9962], ["Y", 0.0287, 0.0179, 0.6172], ["N", 0.9898, 0.6557, 0.6785], ["N", 0.6396, 0.8994, 0.4431], ["Y", 0.0616, 0.2912, 0.4845], ["O", 0.0472, 0.405, 0.9141], ["Y", 0.2297, 0.7307, 0.2383], ["N", 0.8769, 0.819, 0.2237], ["Y", 0.0962, 0.3077, 0.7684], ["Y", 0.8288, 0.2336, 0.6938], ["O", 0.4414, 0.0128, 0.7231], ["Y", 0.974, 0.7488, 0.0667], ["O", 0.6863, 0.7753, 0.7205], ["Sc", 0.6508, 0.4498, 0.3025], ["O", 0.3705, 0.8483, 0.1698], ["O", 0.068, 0.1631, 0.3326], ["Sc", 0.3564, 0.3713, 0.7522], ["O", 0.1682, 0.1545, 0.5635], ["N", 0.5713, 0.5749, 0.9548], ["Y", 0.5017, 0.9694, 0.3219], ["N", 0.6403, 0.6061, 0.2275], ["O", 0.7202, 0.2139, 0.8663], ["O", 0.1945, 0.9791, 0.7373], ["O", 0.4612, 0.7521, 0.646], ["N", 0.8339, 0.1514, 0.0701], ["N", 0.2561, 0.6502, 0.4184], ["Y", 0.3484, 0.8896, 0.8146], ["N", 0.707, 0.0484, 0.6775], ["N", 0.9693, 0.1695, 0.8248], ["O", 0.7473, 0.5383, 0.7091], ["O", 0.174, 0.1288, 0.0461], ["O", 0.4196, 0.2417, 0.6383], ["Y", 0.7247, 0.527, 0.0665], ["Y", 0.2277, 0.0432, 0.3959], ["Y", 0.608, 0.6202, 0.6005], ["Y", 0.886, 0.2236, 0.2466], ["N", 0.7039, 0.9158, 0.9609], ["O", 0.3344, 0.997, 0.9668], ["Sc", 0.4554, 0.4308, 0.0303], ["Y", 0.6429, 0.4254, 0.8148], ["O", 0.8099, 0.4158, 0.9292], ["Sc", 0.3391, 0.1846, 0.9736], ["O", 0.6006, 0.0877, 0.164], ["Sc", 0.9194, 0.2787, 0.9762], ["O", 0.9533, 0.9131, 0.7626], ["O", 0.6429, 0.4711, 0.483], ["O", 0.821, 0.6643, 0.9615], ["Sc", 0.6761, 0.7558, 0.895], ["Y", 0.7224, 0.7569, 0.3247], ["O", 0.4746, 0.3837, 0.3481], ["Y", 0.138, 0.5714, 0.5773], ["N", 0.3407, 0.586, 0.143], ["Y", 0.5192, 0.9595, 0.033], ["O", 0.4842, 0.7932, 0.9214], ["O", 0.2543, 0.7297, 0.7319], ["O", 0.1339, 0.9121, 0.4967], ["O", 0.9172, 0.1653, 0.5396], ["Y", 0.8521, 0.7861, 0.6262], ["O", 0.77, 0.6687, 0.495], ["O", 0.8405, 0.0563, 0.3095], ["O", 0.898, 0.9201, 0.5097], ["Y", 0.3236, 0.4863, 0.3071], ["Y", 0.7654, 0.9732, 0.1486], ["Sc", 0.6604, 0.2085, 0.0337], ["N", 0.8324, 0.402, 0.3264], ["N", 0.3354, 0.323, 0.1037], ["O", 0.2028, 0.4098, 0.645], ["Y", 0.8379, 0.4921, 0.5271], ["O", 0.0171, 0.4901, 0.4639], ["O", 0.3802, 0.9431, 0.4695], ["Y", 0.2926, 0.7986, 0.5404]]}, "run_times": ["r²SCAN and HSE06 on the channel's crystal in our DFT code (8 atoms): 8 s on 16 vCPUs (Intel Xeon).", "melt, quench and vibrations of the glass with PET-MAD, 6 runs (104 atoms): 663 to 1,874 s each on 4 vCPUs (AMD EPYC, Intel Xeon).", "r²SCAN relaxation of the glass in our DFT code, 6 runs (104 atoms): 215 to 1,528 s each on 16 vCPUs (Intel Xeon).", "levels of the glass in our DFT code, once with HSE06 and twice with dielectric-dependent PBE0, 6 runs (104 atoms): 352 to 509 s each on 16 vCPUs (Intel Xeon).", "melt and quench of the insulator on the channel with PET-MAD, 10 runs (273 atoms): 1,063 to 1,274 s each on 16 vCPUs (AMD EPYC, Intel Xeon).", "r²SCAN relaxation of the stack in our DFT code, 10 runs (369 atoms): 383 to 581 s each on 16 vCPUs (Intel Xeon)."]}